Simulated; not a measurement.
{"material": "Pbcn W₂C(010) on P4/mmm CoPt(101)", "family": "joints between two conductors", "design": {"substrate": "CoPt", "film": "W2C", "fit": 1}, "method": "One abrupt interface between two stoichiometric slabs in vacuum, at 0 K, with the film strained to the substrate. Indices are on the axes of each space group's standard setting. Each crystal was relaxed beforehand in r²SCAN+rVV10 in VASP. The learned potential PET-MAD ranked its faces and endings, and with D3 chose the arrangement, and but for magnetic metals and some other magnets set the film's thinning and inner displacements and each slab's far face, which DFT holds as they are. r²SCAN+rVV10 in our DFT code (PAW, 480 eV, dipole correction) relaxed up to 6 Å on each side of the interface, and the same atoms of each slab alone, for up to three pairs of endings. The values are those of the pair with the highest work of separation less the cost of its two cuts, which is the potential's less what the bare slabs gain in DFT.", "check_against_measurements": {"summary": "The works were compared with published values for 30 pairs. The 6 pairs of solid elements, whose values rest on estimated surface energies, were 0.27 J/m² off (root mean square), but the 24 of a metal on a carbide, nitride or boride, mostly measured as liquid drops and then raised by 28% (the median by which the solid metals' calculated surface energies exceed their liquids' measured surface tensions), were 1.3 J/m² too high on average, and their differences hardly beat predicting none (1.15 against 1.26 J/m²). The work functions of 41 faces, nearly all of elements, were 0.31 eV off, and 0.11 eV too low on average. Works between other compounds, and the distance, are unchecked. About a fifth of the library was added after this comparison: most of its magnets, ordered alloys and semimetals, every crystal of over 24 atoms, and those with Pr, Nd or a noble gas.", "properties": {"work of separation": {"bar": "missed, with an error in a change of 1.18 J/m², against a bar of 0.45 and 1.44 for predicting no change", "least_change_taken_as_resolved": "1.45 J/m²"}, "contact potential": {"bar": "missed, with an error in a change of 0.41 eV, against a bar of 0.30 and 0.82 for predicting no change", "least_change_taken_as_resolved": "0.45 eV"}}}, "warnings": ["Nothing tests how far the two crystals would react in time, or whether this interface could be grown. Other faces, endings or oxygen contents can give very different values."], "substrate": {"formula": "CoPt", "space_group": "P4/mmm", "lattice_lengths_A": [2.672, 2.672, 3.711], "face": "(101)", "cells_in_the_ending": 1, "outer_planes_before_relaxing": "CoPt, CoPt at 2.2 Å", "on_the_relaxed_bare_face": "each element's outermost atom lies at a depth of 0.0 Å for Pt and 0.1 Å for Co", "bare_work_function_eV": 5.12}, "film": {"formula": "W2C", "space_group": "Pbcn", "lattice_lengths_A": [4.705, 6.063, 5.194], "face": "(010)", "cells_in_the_ending": 1, "outer_planes_before_relaxing": "W₂C, W₂C at 1.6 Å", "on_the_relaxed_bare_face": "each element's outermost atom lies at a depth of 0.0 Å for C and 0.3 Å for W", "note": "The lattice lengths are the unstrained crystal's, and the bare levels the strained film's.", "bare_work_function_eV": 4.8}, "fit": "1 cell of W₂C(010) on 2 of CoPt(101), with [100] along [10-1], in 24.4 Å² and 48 atoms; the film is strained by +2.9% and −2.8% in the plane and +0.3% along its normal", "values": {"work_of_separation_J_per_m2": 4.72, "shortest_distance_across_A": 1.99, "contact_potential_eV": -0.33}, "standard_errors": {"work_of_separation_J_per_m2": 0.14, "contact_potential_eV": 0.16, "shortest_distance_across_A": 0.04}, "definitions": {"work_of_separation_J_per_m2": "The energy to part the interface into two relaxed slabs, with the film still strained.", "shortest_distance_across_A": "The shortest distance between an atom of the substrate and one of the film.", "contact_potential_eV": "The film's work function less the substrate's, on the bare faces that join.", "standard_errors": "Rough allowances for tied endings, a field in a slab, charge in r²SCAN's bands or a semimetal's gap on the k-mesh. They aren't statistical, and leave out the method's own error."}, "search": ["the learned potential PET-MAD, with D3's dispersion, relaxed 32 placings of 2 pairs of endings, and has a work of separation of 5.34 J/m² for this one", "CoPt ends, before relaxing and in one cell of its face, in CoPt, CoPt at 2.2 Å", "W₂C ends, before relaxing and in one cell of its face, in W₂C, W₂C at 1.6 Å", "CoPt's (101) is (111) on the fcc-like axes that are often used for it", "the potential has no spin, and was given Ni in place of Co", "in the search, ferromagnetic CoPt kept its bulk's structure throughout"], "other_endings": ["in the same DFT with W₂C ending in W₂C, W₂C at 1.5 Å, which ranks 0.28 J/m² behind: contact potential −0.65 eV and work of separation 4.43 J/m², with a bare work function of 4.47 eV for W₂C and C–Co nearest across (its joined cell's furthest atom, of W, moved 0.16 Å)", "another pair of endings ties with the first, in this ranking or in the potential's alone, so its values could have come first"], "bonding": "shortest distance across 1.99 Å (C–Co, the film's atom first); contacts within 1.17 times their covalent radii and 0.7 Å of both atoms' shortest: C–Co 4.1 per nm² at 1.99 Å, W–Pt 12.3 per nm² at 2.56–3.22 Å, W–Co 8.2 per nm² at 2.56–2.57 Å", "structure": {"cell_A": [[0.0, 4.573, 0.0], [-5.344, 0.0, 0.0], [0.0, 0.0, 38.4]], "symbols": "Co Pt Co Pt Co Pt Co Pt Co Pt Co Pt Co Pt Co Pt Co Pt Co Pt Co Pt Co Pt C W W W W C C W W W W C C W W W W C C W W W W C", "substrate_atoms": 24, "positions_from_the_learned_potential_A": [[-2.67, 1.34, 7.38], [-1.34, 3.63, 7.38], [-2.67, 2.9, 9.55], [-1.34, 0.62, 9.55], [-2.67, 4.46, 11.71], [-1.34, 2.18, 11.71], [-2.67, 1.45, 13.88], [-1.34, 3.74, 13.88], [-2.67, 3.01, 16.05], [-1.34, 0.73, 16.05], [-2.67, 0.0, 18.22], [-1.34, 2.29, 18.22], [0.0, 1.34, 7.38], [-4.01, 3.63, 7.38], [0.0, 2.9, 9.55], [-4.01, 0.62, 9.55], [0.0, 4.46, 11.71], [-4.01, 2.18, 11.71], [0.0, 1.45, 13.88], [-4.01, 3.74, 13.88], [0.0, 3.01, 16.05], [-4.01, 0.73, 16.05], [0.0, 0.0, 18.22], [-4.01, 2.29, 18.22], [-5.24, 0.06, 31.02], [-1.64, 3.67, 30.75], [-3.5, 1.02, 30.75], [-4.33, 3.5, 29.38], [-0.81, 1.19, 29.39], [-2.57, 2.34, 29.39], [-5.24, 2.34, 27.86], [-3.48, 1.18, 27.86], [-1.67, 3.52, 27.86], [-0.81, 1.24, 26.33], [-4.33, 3.46, 26.34], [-2.57, 0.06, 26.32], [-5.24, 0.06, 24.84], [-1.66, 3.46, 24.83], [-3.48, 1.23, 24.83], [-4.34, 3.52, 23.29], [-0.81, 1.17, 23.29], [-2.57, 2.34, 23.32], [-5.24, 2.35, 21.74], [-3.47, 1.18, 21.81], [-1.67, 3.5, 21.82], [-0.8, 1.06, 20.34], [-4.34, 3.63, 20.33], [-2.57, 0.05, 20.22]], "relaxed_positions_A": [[-2.67, 1.34, 7.38], [-1.34, 3.63, 7.38], [-2.67, 2.9, 9.55], [-1.34, 0.62, 9.55], [-2.67, 4.46, 11.71], [-1.34, 2.18, 11.71], [-2.66, 1.42, 13.88], [-1.33, 3.71, 13.89], [-2.71, 2.97, 16.03], [-1.34, 0.69, 16.05], [-2.67, 0.0, 18.28], [-1.34, 2.4, 18.18], [0.0, 1.34, 7.38], [-4.01, 3.63, 7.38], [0.0, 2.9, 9.55], [-4.01, 0.62, 9.55], [0.0, 4.46, 11.71], [-4.01, 2.18, 11.71], [0.01, 1.41, 13.87], [-4.0, 3.71, 13.87], [0.04, 2.95, 16.02], [-4.0, 0.68, 16.03], [0.03, -0.02, 18.16], [-4.01, 2.23, 18.25], [-5.25, 0.06, 31.05], [-1.64, 3.68, 30.78], [-3.51, 1.02, 30.78], [-4.33, 3.5, 29.41], [-0.82, 1.2, 29.42], [-2.58, 2.35, 29.43], [-5.25, 2.35, 27.89], [-3.48, 1.18, 27.89], [-1.67, 3.52, 27.89], [-0.81, 1.24, 26.37], [-4.34, 3.46, 26.37], [-2.58, 0.06, 26.35], [-5.25, 0.07, 24.87], [-1.67, 3.47, 24.86], [-3.49, 1.23, 24.86], [-4.35, 3.52, 23.32], [-0.8, 1.18, 23.31], [-2.58, 2.35, 23.33], [-5.26, 2.35, 21.74], [-3.5, 1.2, 21.86], [-1.65, 3.51, 21.86], [-0.83, 1.07, 20.31], [-4.33, 3.65, 20.35], [-2.58, 0.06, 20.27]], "largest_force_eV_per_A": 0.068}, "run_times": ["structure search with the learned potential PET-MAD and D3 (48 atoms): 137 s on 16 vCPUs (AMD EPYC).", "r²SCAN+rVV10 relaxation of a slab in our DFT code, 4 runs (24 to 48 atoms): 23 to 550 s each on 16 vCPUs (AMD EPYC, Intel Xeon).", "r²SCAN+rVV10 single point of a slab in our DFT code, 5 runs (24 to 48 atoms): 18 to 665 s each on 16 vCPUs (AMD EPYC, Intel Xeon).", "r²SCAN+rVV10 relaxation of a slab in our DFT code (24 atoms): 109 s on 16 vCPUs (AMD EPYC)."]}